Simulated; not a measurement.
{"formula": "SrCa2ZnO4", "space_group": "Cmcm", "property": "Bader charges", "method": {"name": "r²SCAN, with Bader's analysis of the density", "program": "our DFT code", "known_error": "In our tests on over 100 crystals, our DFT code's and VASP's mean charges of an element differed by 0.01 e in the median, and by about 0.3 e at most, in perchlorates, where our DFT code's match a calculation with all the electrons."}, "notes": ["Sites are numbered by element in the order of the structure's list, and are given only where an element's atoms differ by 0.05 e or more.", "A Bader charge is not an oxidation state: in a salt it's usually smaller, and in an alloy it also counts how the atoms share the space.", "Our own script averages the atoms' charges, and gives any maximum of the density on a bond between two like atoms of a non-metal or metalloid to those atoms.", "The remaining notes are on the crystal's structure and ground state.", "The gap in r²SCAN is typically 20 to 30% too narrow, by our tests."], "structure": {"cell": {"a": 3.381, "b": 11.418, "c": 11.669}, "sites": [["Sr", "4c", 0, 0.1123, 0.25], ["Ca", "8f", 0, 0.3701, 0.0433], ["Zn", "4c", 0, 0.8446, 0.25], ["O", "4a", 0, 0, 0], ["O", "4c", 0, 0.4393, 0.25], ["O", "8f", 0, 0.2638, 0.6225]], "relaxed_in": "r²SCAN", "starting_structure": "a calculated one from the Alexandria database"}, "values": {"mean_charges_e": {"Sr": 1.58, "Ca": 1.53, "Zn": 1.15, "O": -1.45}, "charges_of_unlike_sites_e": {"O1": -1.51, "O2": -1.39, "O3": -1.45}, "mean_basin_volumes_Å3": {"Sr": 16.9, "Ca": 11.6, "Zn": 10.2, "O": 15.6}}, "ground_state": {"method": "r²SCAN", "program": "our DFT code", "energy_above_hull_meV_per_atom": 38, "magnetic_order": "none"}, "run_times": {"this_property": ["Our DFT code, r²SCAN single point with Bader charges (16 atoms, 192 k-points): 25 s on 4 vCPUs (AMD EPYC)."]}}